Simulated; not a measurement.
{"formula": "Ag2Cr2SnS6", "space_group": "C2/m", "property": "phonon spectrum", "method": {"name": "harmonic phonons by finite displacements in r²SCAN", "program": "The DFT code for the forces and phonopy 4.13 for the interpolation, with our own scripts for the force constants and sums", "known_error": "In our tests of r²SCAN on magnetic insulators, mostly with a U, the highest optical frequency at Γ, without any longitudinal shift, was typically 1% from the measured one and at worst 35% (17 crystals), and the entropy, which lacks the spins' part, up to 22% too low (4)."}, "notes": ["The force constants are from frozen waves at 8 distinct wavevectors, on a superlattice that is at least 12 Å across.", "Its magnetic state has less symmetry than its space group, as has any distortion that comes with it, which can split modes, and where it makes two kinds of one named point, the softer is listed.", "The LO–TO splitting is from Born charges and ε∞ found by perturbation theory with PBEsol+U, on the crystal as relaxed in PBEsol+U, with a U of 2.8 eV on Cr, so the longitudinal modes and the highest frequency are less sure than the rest.", "The optical frequencies at Γ are without the shift of the longitudinal modes.", "The sums over the modes are given whether or not the crystal survives to each temperature, and leave out anharmonicity, thermal expansion and the spins' part.", "An instability between the calculated wavevectors could be missed, as could a weak one to a uniform strain.", "The Debye temperature is that of a Debye spectrum with the same mean frequency, and can lie far from the usual one, which rests on the sound waves.", "Wavevectors q are in the reciprocal axes of the conventional cell. After ≡ comes the shortest equivalent one.", "The values leave out spin–orbit coupling.", "The remaining notes are on the crystal's structure and ground state.", "r²SCAN can choose the wrong magnetic order, or give one to a crystal that really has none."], "caution": "Some of these results are doubtful; see the notes after them.", "structure": {"cell": {"a": 6.195, "b": 10.811, "c": 7.667, "beta": 106.62}, "sites": [["Ag", "4g", 0, 0.177, 0], ["Cr", "4h", 0, 0.3392, 0.5], ["Sn", "2c", 0, 0, 0.5], ["S", "4i", 0.4112, 0, 0.6828], ["S", "8j", 0.1118, 0.1767, 0.3201]], "relaxed_in": "r²SCAN", "starting_structure": "a calculated one from the Alexandria database"}, "values": {"has_imaginary_modes": null, "highest_frequency_cm-1": 402, "optical_frequencies_at_gamma_cm-1": [28, 37, 51, 54, 103, 120, 145, 166, 166, 192, 220, 231, 235, 239, 253, 267, 276, 277, 281, 286, 288, 301, 308, 311, 317, 330, 355, 372, 379, 398], "highest_longitudinal_frequency_at_gamma_cm-1": 402, "frequencies_at_zone_boundary_cm-1": {"q = (0, 0, 1/2)": [5, 6, 33, 34, 43, 46, 95, 114, 122, 133, 163, 168, 172, 222, 232, 238, 243, 259, 264, 272, 276, 278, 287, 289, 293, 308, 310, 314, 329, 356, 372, 394, 397], "q = (1, 0, 0) ≡ (0, 1, 0)": [26, 37, 40, 43, 58, 60, 91, 115, 126, 138, 140, 161, 182, 198, 216, 237, 251, 252, 264, 274, 280, 286, 293, 296, 307, 310, 324, 327, 333, 357, 378, 380, 382], "q = (1/2, 1/2, 1/2)": [28, 33, 42, 44, 89, 92, 92, 107, 116, 127, 144, 164, 170, 196, 229, 234, 255, 258, 262, 265, 276, 282, 283, 304, 308, 313, 319, 325, 330, 359, 362, 387, 390], "q = (1, 0, 1/2) ≡ (0, 1, 1/2)": [33, 34, 41, 46, 88, 91, 102, 124, 129, 132, 132, 155, 174, 180, 210, 243, 253, 254, 269, 275, 276, 283, 285, 297, 305, 307, 318, 328, 328, 367, 373, 374, 392], "q = (1/2, 1/2, 0)": [34, 34, 42, 43, 60, 89, 95, 110, 125, 127, 149, 162, 182, 184, 218, 239, 251, 256, 265, 269, 276, 285, 287, 302, 306, 316, 316, 327, 334, 370, 372, 379, 380]}, "dispersion_cm-1": {"(ζ, 0, 0)": {"ζ = 0": [0, 0, 0, 28, 37, 51, 54, 103, 120, 150, 166, 166, 195, 220, 231, 235, 239, 253, 267, 276, 277, 282, 286, 288, 301, 309, 311, 329, 341, 355, 372, 379, 399], "ζ = 1/2*": [32, 37, 40, 44, 60, 88, 100, 105, 110, 132, 152, 164, 178, 201, 212, 239, 242, 254, 267, 276, 279, 283, 285, 299, 308, 312, 316, 326, 336, 369, 373, 378, 381], "ζ = 1": [26, 37, 40, 43, 58, 60, 91, 115, 126, 138, 140, 161, 182, 198, 216, 237, 251, 252, 264, 274, 280, 286, 293, 296, 307, 310, 324, 327, 333, 357, 378, 380, 382]}, "(0, ζ, 0)": {"ζ = 0": [0, 0, 0, 28, 37, 51, 54, 103, 120, 145, 166, 175, 192, 220, 231, 235, 239, 253, 267, 276, 277, 281, 288, 291, 301, 311, 316, 330, 334, 355, 372, 379, 398], "ζ = 1/2*": [16, 26, 36, 37, 42, 67, 91, 93, 130, 137, 153, 156, 189, 209, 225, 241, 244, 252, 262, 279, 282, 284, 289, 296, 301, 314, 316, 328, 334, 355, 375, 379, 390], "ζ = 1": [26, 37, 40, 43, 58, 60, 91, 115, 126, 138, 140, 161, 182, 198, 216, 237, 251, 252, 264, 274, 280, 286, 293, 296, 307, 310, 324, 327, 333, 357, 378, 380, 382]}, "(0, 0, ζ)": {"ζ = 0": [0, 0, 0, 28, 37, 51, 54, 105, 120, 146, 166, 166, 192, 220, 231, 235, 239, 253, 267, 276, 277, 281, 286, 288, 301, 308, 311, 317, 330, 355, 372, 379, 402], "ζ = 1/4*": [4, 6, 31, 35, 48, 49, 65, 107, 117, 144, 164, 169, 182, 222, 232, 236, 241, 255, 267, 275, 276, 279, 286, 289, 297, 309, 309, 315, 329, 356, 372, 386, 401], "ζ = 1/2": [5, 6, 33, 34, 43, 46, 95, 114, 122, 133, 163, 168, 172, 222, 232, 238, 243, 259, 264, 272, 276, 278, 287, 289, 293, 308, 310, 314, 329, 356, 372, 394, 397]}}, "density_of_states": {"bin_width_cm-1": 25, "percent_of_modes": [0, 13, 3, 6, 5, 6, 5, 3, 4, 7, 8, 13, 11, 4, 5, 7, 0]}, "mean_frequency_cm-1": 217, "mean_frequency_by_element_cm-1": {"Ag": 80, "Cr": 236, "Sn": 139, "S": 269}, "debye_temperature_of_the_mean_frequency_K": 417, "widest_gap_cm-1": 8, "branch_groups": [{"branches": 29, "range_cm-1": [0, 344], "kinetic_energy_percent": {"S": 51, "Ag": 20, "Cr": 19, "Sn": 10}}, {"branches": 4, "range_cm-1": [352, 402], "kinetic_energy_percent": {"S": 84}}], "zero_point_energy_meV_per_atom": 40.4, "vibrational_free_energy_meV_per_atom": {"50 K": 39, "100 K": 35, "200 K": 18, "298 K": -9, "600 K": -133, "1000 K": -355}, "vibrational_entropy_J_per_K_mol_atoms": {"50 K": 4.6, "100 K": 10.7, "200 K": 22.1, "298 K": 30.5, "600 K": 47.0, "1000 K": 59.5}, "isochoric_heat_capacity_J_per_K_mol_atoms": {"50 K": 6.0, "100 K": 12.4, "200 K": 19.8, "298 K": 22.4, "600 K": 24.3, "1000 K": 24.7}, "isochoric_specific_heat_at_298_K_J_per_g_K": 0.39, "mean_on_site_force_constant_N_per_m": {"Ag": 82, "Cr": 196, "Sn": 180, "S": 150}, "rms_displacement_along_one_axis_at_298_K_Å": null, "rms_displacement_along_one_axis_at_0_K_Å": null, "rms_displacement_by_axis_at_298_K_Å": null}, "ground_state": {"method": "r²SCAN", "program": "dft", "energy_above_hull_meV_per_atom": 41, "magnetic_order": "antiferromagnetic"}, "notes_on_the_results": {"notes": ["No mode is imaginary at the wavevectors that were calculated. Between them the interpolation dips to 5i cm⁻¹ in a few modes, which is probably its own error.", "The mode of 5 cm⁻¹ at q = (0, 0, 1/2) is within the calculation's noise of zero, and so might be imaginary.", "The zone's boundary is listed only where a wave doubles the cell. The softest mode there has 45% of its kinetic energy on S, 29% on Sn and 25% on Cr.", "The displacements are unsettled and may be far off, and the sums at 50 to 200 K are less sure than the rest, since they rest on the longest waves, which the interpolation makes too soft.", "The forces are those of its calculated antiferromagnetic order at 0 K.", "The dispersion's lines are in the reciprocal axes of the conventional cell, and run from Γ up to the wave that doubles the primitive cell. A point with * is interpolated, which is least sure for the lowest branches, and can make a real mode imaginary. At ζ = 0 the longitudinal modes have their shift for that direction. The moments make some equivalent directions unlike. Each line is only one of those, and its indices don't say which. Here the interpolation may well make the lowest modes too soft.", "The remaining notes are on the crystal's structure and ground state.", "In its magnetic order, a distortion strains the crystal by up to 1.9% and shifts atoms by up to 0.05 Å, which is averaged out in the structure that is given.", "Without a U, the gap in r²SCAN of a compound with moments on an open d shell can be several times too narrow."]}, "run_times": {"this_property": ["r²SCAN single point, 163 runs (spin-polarised): from 19 s (22 atoms, 72 k-points) to 1.7 min (44 atoms, 36 k-points) on 16 vCPUs, summing to 2.3 h.", "PBEsol+U single point, 2 runs (22 atoms, spin-polarised): 10 s (24 k-points) and 19 s (90 k-points) on 16 vCPUs (AMD EPYC).", "PBEsol+U relaxation (22 atoms, 24 k-points, spin-polarised, 6 steps): 22 s on 16 vCPUs (AMD EPYC).", "PBEsol+U single point with band energies, 3 runs (22 atoms, 90 k-points, spin-polarised): from 32 s (bands at 30 k-points) to 70 s (bands at 110 k-points) on 16 vCPUs (AMD EPYC), summing to 2.3 min.", "PBEsol+U DFPT permittivity and Born charges with their ground state (22 atoms, 36 k-points, further k-points of its own for the field's response, spin-polarised): 1.7 min on 16 vCPUs (AMD EPYC).", "phonopy, phonon spectrum and thermal properties from given force constants (11 atoms): 4 s on 4 vCPUs (AMD EPYC).", "phonopy, phonon density of states from given force constants (11 atoms): 2 s on 4 vCPUs (AMD EPYC).", "phonopy, phonon dispersion from given force constants (11 atoms): 2 s on 4 vCPUs (AMD EPYC).", "Together these used 39 vCPU-hours."]}}